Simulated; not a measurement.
{"material": "amorphous C₅₀Si₅₀ at 2.487 g/cm³", "family": "covalent amorphous films", "design": {"base": "Si", "second": "C", "second_percent": 50, "third": null, "third_percent": 0, "fourth": null, "fourth_percent": 0, "packing": 96}, "nominal_atomic_percent": {"C": 50.0, "Si": 50.0}, "method": "One cell of this glass, which learned potentials quenched from the melt and DFT then relaxed. One cell's values scatter about the glass's. Springs hindered gas molecules from forming while it was hot, and where there is Si they also hinder any O from bonding to C or H. The density is an input. So fast a quench leaves far more dangling bonds than a real film has, and the composition may really crystallise or unmix. VASP then calculated the cells in r²SCAN+rVV10 at one k-point, without spin. A cell counts as relaxed if no force is over 0.15 eV/Å. A learned potential proposes how the ions follow a strain or a field, and directions in which it slides are pinned. That can leave one cell's modulus a fifth too high. The moduli are Voigt's averages, an upper bound. Neighbours are counted within 0.4 Å of the sum of their covalent radii but not across four-membered rings, and their means are over the atoms other than hydrogen. The mean bond length averages each kind of bond's median, and leaves out bonds to hydrogen. The formation energy is from the elements' crystals and molecules, whose runs had their own cutoff and k-meshes, with no correction. The electrons' responses are plain r²SCAN's. The spectrum is of independent electrons on a finer mesh, with the empty bands raised by HSE06's shift. The index is at 633 nm, from ε∞ in a finite field, with that spectrum's dispersion. A defect's absorption can pull a cell's index below √ε∞.", "check_against_measurements": {"summary": "Against measurements on deposited films, at their measured densities, this method's mean error, and its root-mean-square error in a change, were: Young's modulus 15% high and 31% (9 cases, and 4 with no value); index 31% high and 76% (10 cases, and 7 with no value); dielectric constant κ 4% low and 23% (13 cases, and 1 with no value). Over amorphous materials of all sorts, they were 1% high and 2% for 50 bond lengths, and 1% high and 13% for 53 coordination numbers. The index did no better than predicting no change. No formation energy or thermal conductivity was compared.", "properties": {"Young's modulus": {"bar": "missed, with an error in a change of 31%, against a bar of 22% and 143% for predicting no change", "least_change_taken_as_resolved": "37%"}, "dielectric constant κ": {"bar": "missed, with an error in a change of 23%, against a bar of 15% and 40% for predicting no change", "least_change_taken_as_resolved": "27%"}, "mean bond length": {"bar": "missed, with an error in a change of 2.7% among films, against a bar of 2% and 22% for predicting no change", "least_change_taken_as_resolved": "4%"}, "mean coordination number": {"bar": "missed, with an error in a change of 13% (15% among films), against a bar of 10% and 69% for predicting no change", "least_change_taken_as_resolved": "17%"}}, "failed": {"refractive index": "an error in a change of 76%, against a bar of 3.5% and 18% for predicting no change"}}, "atoms_in_the_cell": {"C": 50, "Si": 50}, "density_g_per_cm3": 2.487, "youngs_modulus_gpa": 204.4, "mean_coordination": 3.92, "mean_bond_length_angstrom": 1.955, "formation_energy_ev_per_atom": 0.241, "pressure_gpa": -16.24, "static_dielectric_constant": 12.407, "refractive_index": 2.817, "bulk_modulus_gpa": 70.335, "shear_modulus_gpa": 100.625, "electronic_dielectric_constant": 7.073, "hse06_gap_between_levels_at_gamma_ev": 1.602, "failures": [], "structure_from_the_learned_potential": {"cubic_cell_side_angstrom": 11.021, "positions_angstrom": {"C": [[1.264, 1.57, 5.326], [10.095, 7.228, 7.026], [0.626, 2.251, 0.098], [5.712, 1.23, 2.07], [2.694, 6.581, 3.486], [8.552, 2.037, 0.833], [8.419, 0.864, 7.402], [8.273, 5.593, 4.989], [3.633, 3.627, 4.746], [3.464, 6.813, 0.243], [2.746, 1.183, 2.527], [6.832, 6.376, 7.939], [3.99, 9.349, 7.324], [3.032, 3.095, 7.709], [7.75, 3.236, 8.781], [4.045, 3.799, 1.598], [4.384, 9.539, 10.017], [6.734, 4.102, 0.648], [6.56, 3.127, 3.689], [1.38, 8.313, 9.225], [5.411, 7.428, 5.464], [6.133, 4.18, 6.418], [10.518, 7.369, 4.158], [4.261, 0.484, 4.653], [2.67, 6.221, 6.907], [8.358, 6.68, 1.806], [5.45, 7.112, 8.313], [7.446, 0.378, 4.355], [0.334, 7.449, 0.777], [2.069, 0.531, 8.684], [5.27, 5.918, 2.757], [9.846, 4.469, 11.001], [1.694, 9.604, 3.766], [5.147, 1.323, 7.464], [7.129, 0.286, 9.815], [10.981, 2.725, 2.816], [4.81, 4.69, 9.398], [8.033, 8.501, 4.575], [9.992, 10.6, 10.008], [4.584, 9.195, 2.374], [4.463, 1.753, 10.567], [9.214, 2.697, 5.598], [6.117, 7.335, 0.274], [10.974, 2.502, 8.422], [9.968, 10.472, 4.949], [7.86, 9.918, 1.521], [9.093, 7.651, 10.149], [7.423, 9.063, 7.811], [1.383, 5.379, 9.363], [0.515, 4.676, 5.26]], "Si": [[10.708, 8.727, 10.312], [0.296, 3.852, 9.885], [4.861, 10.718, 6.289], [1.239, 1.977, 1.856], [5.526, 8.932, 8.528], [9.262, 2.53, 7.579], [1.496, 1.946, 7.306], [2.932, 1.86, 4.384], [9.773, 6.355, 0.491], [7.828, 8.11, 0.597], [4.505, 8.378, 0.591], [0.986, 6.889, 7.946], [5.953, 1.258, 3.898], [6.636, 8.991, 5.808], [10.953, 3.025, 4.689], [4.979, 6.451, 10.006], [7.033, 2.607, 1.87], [1.72, 6.925, 10.572], [6.473, 4.537, 8.235], [4.555, 3.106, 6.445], [5.035, 3.64, 10.931], [2.77, 9.721, 8.794], [10.22, 5.957, 5.498], [8.728, 0.816, 5.555], [4.945, 4.109, 3.359], [3.674, 1.664, 8.813], [4.054, 1.912, 1.43], [9.796, 8.606, 5.371], [8.475, 0.249, 0.173], [8.322, 10.07, 3.558], [4.17, 7.472, 6.89], [5.985, 10.43, 1.661], [3.582, 5.701, 1.855], [8.407, 7.467, 8.3], [3.294, 10.413, 3.249], [0.688, 10.843, 4.631], [6.895, 1.505, 8.347], [6.634, 5.901, 1.45], [5.412, 0.046, 10.537], [6.652, 6.022, 6.029], [1.113, 7.82, 3.238], [8.371, 10.509, 8.605], [4.575, 7.393, 3.674], [10.152, 2.934, 1.178], [2.96, 4.834, 8.364], [8.675, 6.948, 3.657], [0.394, 1.04, 9.661], [2.276, 5.239, 5.1], [7.669, 3.783, 5.078], [8.196, 3.54, 10.614]]}}, "structure_relaxed_by_dft": {"cubic_cell_side_angstrom": 11.021, "positions_angstrom": {"C": [[1.228, 1.564, 5.341], [10.106, 7.27, 6.984], [0.624, 2.256, 0.091], [5.704, 1.184, 2.157], [2.753, 6.593, 3.516], [8.547, 2.035, 0.836], [8.431, 0.859, 7.454], [8.309, 5.55, 4.972], [3.627, 3.638, 4.748], [3.46, 6.804, 0.229], [2.732, 1.14, 2.543], [6.837, 6.414, 7.907], [4.025, 9.432, 7.294], [3.011, 3.136, 7.711], [7.735, 3.249, 8.775], [4.042, 3.788, 1.619], [4.367, 9.537, 10.005], [6.74, 4.099, 0.668], [6.582, 3.034, 3.736], [1.415, 8.343, 9.164], [5.478, 7.578, 5.411], [6.137, 4.205, 6.391], [10.599, 7.303, 4.149], [4.19, 0.511, 4.716], [2.705, 6.262, 6.86], [8.388, 6.654, 1.75], [5.449, 7.16, 8.279], [7.163, 10.959, 4.701], [0.291, 7.431, 0.612], [2.064, 0.562, 8.689], [5.303, 5.906, 2.764], [9.844, 4.469, 10.945], [1.713, 9.594, 3.881], [5.106, 1.416, 7.505], [7.116, 0.266, 9.822], [10.991, 2.715, 2.811], [4.827, 4.705, 9.397], [8.156, 8.377, 4.483], [9.984, 10.607, 9.986], [4.582, 9.182, 2.406], [4.469, 1.747, 10.611], [9.159, 2.61, 5.563], [6.114, 7.356, 0.276], [10.962, 2.518, 8.402], [9.924, 10.453, 4.907], [7.869, 9.923, 1.55], [9.039, 7.704, 10.081], [7.418, 9.124, 7.685], [1.378, 5.414, 9.31], [0.525, 4.628, 5.308]], "Si": [[10.7, 8.707, 10.256], [0.3, 3.86, 9.849], [4.499, 11.006, 6.459], [1.235, 1.947, 1.833], [5.54, 8.991, 8.488], [9.248, 2.527, 7.571], [1.473, 1.989, 7.302], [2.873, 1.898, 4.376], [9.767, 6.352, 0.39], [7.841, 8.114, 0.583], [4.491, 8.377, 0.593], [1.002, 6.919, 7.899], [5.9, 1.174, 4.006], [6.882, 9.019, 5.661], [10.926, 2.992, 4.696], [4.993, 6.476, 9.99], [7.025, 2.579, 1.884], [1.711, 6.941, 10.524], [6.469, 4.572, 8.225], [4.533, 3.171, 6.454], [5.051, 3.646, 10.951], [2.779, 9.739, 8.81], [10.249, 5.929, 5.505], [8.67, 0.71, 5.641], [4.961, 4.086, 3.365], [3.62, 1.723, 8.881], [4.05, 1.902, 1.474], [9.854, 8.537, 5.351], [8.486, 0.252, 0.179], [8.362, 9.973, 3.55], [4.203, 7.524, 6.834], [5.985, 10.408, 1.686], [3.608, 5.704, 1.856], [8.403, 7.507, 8.249], [3.294, 10.407, 3.3], [0.669, 10.852, 4.676], [6.913, 1.517, 8.386], [6.646, 5.901, 1.44], [5.413, 0.019, 10.559], [6.692, 6.056, 5.991], [1.222, 7.807, 3.417], [8.375, 10.495, 8.629], [4.624, 7.426, 3.654], [10.161, 2.938, 1.16], [2.949, 4.89, 8.341], [8.765, 6.856, 3.591], [0.357, 1.043, 9.654], [2.297, 5.244, 5.106], [7.671, 3.76, 5.095], [8.194, 3.543, 10.615]]}}, "run_times": ["melt and quenches on learned NEPs in LAMMPS, and an anneal on PET-MAD-S 1.6, 6 runs (100 atoms): 4,164 to 5,352 s each on 4 vCPUs (AMD EPYC).", "r²SCAN+rVV10 relaxation in VASP, 6 runs (100 atoms): 323 to 909 s each on 16 vCPUs (AMD EPYC, Intel Xeon).", "r²SCAN response to a field in VASP, 3 runs (100 atoms): 794 to 1,413 s each on 16 vCPUs (AMD EPYC, Intel Xeon).", "r²SCAN+rVV10 force constants in VASP, 2 runs (100 atoms): 594 to 780 s each on 16 vCPUs (AMD EPYC).", "r²SCAN+rVV10 elastic constants in VASP, 6 runs (100 atoms): 585 to 999 s each on 16 vCPUs (AMD EPYC, Intel Xeon).", "HSE06 levels in VASP, 4 runs (100 atoms): 76 to 119 s each on 16 vCPUs (AMD EPYC, Intel Xeon).", "r²SCAN optical spectrum in VASP, 4 runs (100 atoms): 270 to 477 s each on 16 vCPUs (AMD EPYC, Intel Xeon).", "r²SCAN+rVV10 force constants in VASP, with no result: 424 s on 16 vCPUs (AMD EPYC).", "r²SCAN response to a field in VASP, with no result: 47 s on 16 vCPUs (Intel Xeon)."]}